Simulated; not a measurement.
{"layers_of": "CH3", "formula": "CH3", "series": "Only the coverage changes.", "face": "NiAl(100)", "about": "Part of a network of reactions for the thermal atomic layer deposition of NiAl on itself. The slab was cut from the crystal at rev-vdW-DF2's lattice (a = 2.881 Å), and is 8.6 Å thick, with its lowest 57% of atoms held and Al outermost. In rev-vdW-DF2 its surface energy is 26% above that of the lowest face that was tried, (110), at chemical potentials midway between those of the film's equilibria with its two neighbouring solids. In rev-vdW-DF2's tests of this slab with Cl, CO and an adatom, a finer k-mesh than the energies' moved an energy of adsorption by up to 0.02 eV (1.4%), a wider cell (where the site was the same) by 0.007 eV (0.4%), and more held layers by 0.03 eV (1.9%), where the percentages are of those energies' mean size.", "method": "Plane-wave PAW DFT in our DFT code. rev-vdW-DF2 made the structures and vibrations, from starts that learned potentials proposed, and r²SCAN+rVV10, optB88-vdW and RPBE are single points on those structures. optB88-vdW is close kin to rev-vdW-DF2, so their agreement shows little. RPBE has no dispersion, so it binds large fragments too weakly, to the slab and to each other. A star marks what is adsorbed. Energies are electronic, with no zero-point energy unless they say so. PET-MAD ran with D3 dispersion. The slab is Al48Ni36, with its lowest 48 atoms held, in a cell of 1.00 nm² by 25 Å, with a dipole correction. Its k-mesh is 2×2 shifted for structures and 3×3 shifted for energies, which are extrapolated from a Gaussian smearing of 0.2 eV. Each energy had a search for lower electronic states. rev-vdW-DF2's also tested for a magnet, and the other methods have spin only where it found one. Each layer is the lowest that was found with every copy whole and touching the slab, and with no atom of the slab over about 1.8 Å from its site. It has to repeat with the cell, so an order that doesn't fit is missed. Copies may not come within bonding distance, of about 1.25 single bonds, except by metal, Si or B atoms, or as bare P. Nothing here tests a layer against breaking up, or against a compound of the film.", "known_errors": ["Against 9 binding energies of H, O and small molecules on Ru, Rh and Ir, derived from measurements, the mean absolute error was 0.33 eV (29% of the mean size) in rev-vdW-DF2, 0.49 (43%) in r²SCAN+rVV10, 0.33 (29%) in optB88-vdW and 0.29 (25%) in RPBE. In rev-vdW-DF2, all of them were too strong. RPBE's error is mostly that of NH₃ and two alkanes, which it binds too weakly or not at all. In rev-vdW-DF2, 7 differences between them of over 0.2 eV (0.61 on average) were 25% off, and 100% had the right sign. So rev-vdW-DF2 missed our pass mark (0.2 eV and 25%, with differences under 50% off and 85% right in sign). Trends between faces are barely tested. No measured case had a halogen, a precursor or a large ligand, or was on Mo or a compound.", "Against the 7 densest layers seen in vacuum on Ru and Rh, the mean absolute error was 0.10 of a layer (17% of the mean size) in rev-vdW-DF2, 0.14 (23%) in r²SCAN+rVV10, 0.10 (17%) in optB88-vdW and 0.08 (14%) in RPBE. Ours end where one more molecule binds by under 30 kT, partly at assumed temperatures, and Cl's and Br's were 56% and 31% too dense in rev-vdW-DF2, though slow sticking may limit the measured ones. Against 2 measured falls of binding with coverage on Ru, the mean absolute error was 0.18 eV (41% of the mean size) in rev-vdW-DF2, 0.15 (34%) in r²SCAN+rVV10, 0.18 (40%) in optB88-vdW and 0.07 (16%) in RPBE. So rev-vdW-DF2 met our pass mark (20% in the layers, and 0.2 eV and 50% in the falls). No measured case was of a large ligand, or on Mo or a compound.", "For 42 random fragments and faces, a search twice as long from another seed differed by 0.010 eV a copy on average over 216 counts (4% of their mean change with coverage), and 0.24 at worst, where no atom of the slab had moved by over 0.8 Å. Where one had, it was 0.037 eV a copy on average over 69 counts (11% of their mean change with coverage), and 0.23 at worst.", "In 54 random cases with no spin in the narrower cells, VASP's r²SCAN+rVV10 gave the changes in a copy's mean energy with coverage within 0.011 eV of this program's on average (2.4% of their mean size), and 0.05 eV at worst."], "search": "At each count the learned potential PET-MAD began 80 to 96 relaxations, of ordered and random arrangements and of changes to the lowest. Another learned potential also ranked the lowest, with short anneals. DFT relaxed up to 4 of each count, and a lower one may exist.", "reaction": "CH3(g) → CH3*", "how_to_read": "A further copy's energy is the mean for those added since the row before. Structures have z from the clean slab's highest atom, and leave out H. Distances between copies leave out H. Only the last listed copy vibrates, with everything else still, and it needn't be a typical one.", "clean_face_in_rev-vdW-DF2": {"sides_Å": [[10.39, 0.0], [-3.99, 9.59]], "repeats_of_its_smallest_cell": 12, "work_function_eV": 4.22, "highest_atoms_Å": "Ni 2.40 8.79 -1.36; Ni 4.79 7.19 -1.37; Ni 7.19 5.59 -1.36; Ni -1.60 7.99 -1.37; Ni 0.80 6.39 -1.37; Ni 3.20 4.79 -1.37; Ni 5.59 3.20 -1.37; Ni 7.99 1.60 -1.36; Ni -0.80 4.00 -1.36; Ni 1.60 2.40 -1.36; Ni 3.99 0.80 -1.37; Ni 0.00 0.00 -1.37; Al 2.80 6.79 0.00; Al 5.19 5.19 0.00; Al 7.59 3.59 0.00; Al -1.20 5.99 0.00; Al 1.20 4.40 0.00; Al 3.60 2.80 0.00; Al 5.99 1.20 0.00; Al 4.39 9.19 0.00; Al -0.40 2.00 0.00; Al 2.00 0.40 0.00; Al 0.40 8.39 0.00; Al 6.79 7.59 0.00"}, "layers": [{"copies": 1, "per_nm²": 1.0, "each_further_copy_eV": {"rev-vdW-DF2": -2.71, "r²SCAN+rVV10": -2.61, "optB88-vdW": -2.72, "RPBE": -2.31, "range": "0.41 eV, 16% of their mean size (0.11 eV without RPBE)", "signs": "agree"}, "in_rev-vdW-DF2": {"copies_by_their_bonds": {"C to 1 Al": 1}, "bonds_to_the_slab_Å": {"C–Al": "2.00"}, "mean_bader_charge_e": -0.75, "work_function_eV": 4.28, "largest_move_of_a_slab_atom_Å": 0.25, "the_last_copy's_wavenumbers_cm-1": "37 110 113 471 632 634 1167 1387 1394 2911 2988 2989", "structure_Å": "C 1.20 4.39 2.24"}}, {"copies": 6, "per_nm²": 6.0, "each_further_copy_eV": {"rev-vdW-DF2": -2.63, "r²SCAN+rVV10": -2.54, "optB88-vdW": -2.65, "RPBE": -2.14, "range": "0.51 eV, 20% of their mean size (0.11 eV without RPBE)", "signs": "agree"}, "mean_of_all_copies_eV": {"rev-vdW-DF2": -2.64, "r²SCAN+rVV10": -2.55, "optB88-vdW": -2.66, "RPBE": -2.17}, "in_rev-vdW-DF2": {"copies_by_their_bonds": {"C to 1 Al": 6}, "bonds_to_the_slab_Å": {"C–Al": "2.00"}, "to_the_nearest_other_copy_Å": "3.34", "mean_bader_charge_e": -0.72, "work_function_eV": 4.52, "largest_move_of_a_slab_atom_Å": 0.18, "the_last_copy's_wavenumbers_cm-1": "122 161 168 466 616 629 1172 1381 1388 2919 2989 2996", "structure_Å": "C 5.32 5.39 2.14; C -0.27 2.19 2.14; C -1.33 5.80 2.14; C 4.27 9.00 2.14; C 0.53 8.58 2.14; C 3.47 2.60 2.14"}}, {"copies": 7, "per_nm²": 7.0, "each_further_copy_eV": {"rev-vdW-DF2": -2.3, "r²SCAN+rVV10": -2.25, "optB88-vdW": -2.31, "RPBE": -1.63, "range": "0.68 eV, 32% of their mean size (0.06 eV without RPBE)", "signs": "agree"}, "mean_of_all_copies_eV": {"rev-vdW-DF2": -2.59, "r²SCAN+rVV10": -2.51, "optB88-vdW": -2.61, "RPBE": -2.09}, "in_rev-vdW-DF2": {"copies_by_their_bonds": {"C to 1 Al": 7}, "bonds_to_the_slab_Å": {"C–Al": "2.00 to 2.01"}, "to_the_nearest_other_copy_Å": "3.27 to 3.67", "mean_bader_charge_e": -0.72, "work_function_eV": 4.52, "largest_move_of_a_slab_atom_Å": 0.24, "the_last_copy's_wavenumbers_cm-1": "90 148 167 461 625 627 1177 1385 1400 2926 2993 3011", "structure_Å": "C 1.77 0.54 2.11; C -1.57 5.78 2.11; C 1.45 4.21 2.10; C 4.63 8.99 2.10; C 6.06 1.72 2.09; C 0.60 8.23 2.15; C 5.05 5.25 2.09"}}, {"copies": 8, "per_nm²": 8.0, "each_further_copy_eV": {"rev-vdW-DF2": -2.22, "r²SCAN+rVV10": -2.19, "optB88-vdW": -2.22, "RPBE": -1.42, "range": "0.80 eV, 40% of their mean size (0.03 eV without RPBE)", "signs": "agree"}, "mean_of_all_copies_eV": {"rev-vdW-DF2": -2.54, "r²SCAN+rVV10": -2.47, "optB88-vdW": -2.56, "RPBE": -2.01}, "in_rev-vdW-DF2": {"copies_by_their_bonds": {"C to 1 Al": 8}, "bonds_to_the_slab_Å": {"C–Al": "2.00 to 2.01"}, "to_the_nearest_other_copy_Å": "3.28 to 3.52", "mean_bader_charge_e": -0.71, "work_function_eV": 4.58, "largest_move_of_a_slab_atom_Å": 0.27, "the_last_copy's_wavenumbers_cm-1": "190 201 264 455 604 624 1172 1392 1399 2931 2990 3030", "structure_Å": "C -1.63 5.84 2.06; C 2.07 0.51 2.11; C 5.16 5.15 2.07; C 0.75 8.11 2.08; C 5.91 1.71 2.05; C 4.42 8.73 2.06; C -0.79 2.21 2.08; C 1.70 4.52 2.05"}}, {"copies": 9, "per_nm²": 9.0, "each_further_copy_eV": {"rev-vdW-DF2": -1.92, "r²SCAN+rVV10": -1.87, "optB88-vdW": -1.9, "RPBE": -1.0, "range": "0.92 eV, 55% of their mean size (0.05 eV without RPBE)", "signs": "agree"}, "mean_of_all_copies_eV": {"rev-vdW-DF2": -2.47, "r²SCAN+rVV10": -2.4, "optB88-vdW": -2.49, "RPBE": -1.89}, "in_rev-vdW-DF2": {"copies_by_their_bonds": {"C to 1 Al": 9}, "bonds_to_the_slab_Å": {"C–Al": "2.00 to 2.01"}, "to_the_nearest_other_copy_Å": "3.08 to 3.34", "mean_bader_charge_e": -0.7, "work_function_eV": 4.66, "largest_move_of_a_slab_atom_Å": 0.29, "the_last_copy's_wavenumbers_cm-1": "206 270 290 457 596 641 1156 1406 1418 2975 3047 3070", "structure_Å": "C 0.62 8.37 2.08; C 1.51 4.98 1.97; C 3.47 2.61 2.07; C -1.69 5.72 2.01; C 9.89 2.20 2.08; C 4.33 8.63 2.01; C 1.64 -0.14 1.99; C 5.37 5.46 2.04; C 6.42 1.71 1.98"}}, {"copies": 10, "per_nm²": 10.0, "each_further_copy_eV": {"rev-vdW-DF2": -0.71, "r²SCAN+rVV10": -0.73, "optB88-vdW": -0.65, "RPBE": 0.24, "range": "0.97 eV, 167% of their mean size (0.08 eV without RPBE)", "signs": "differ, but only by RPBE's"}, "mean_of_all_copies_eV": {"rev-vdW-DF2": -2.3, "r²SCAN+rVV10": -2.23, "optB88-vdW": -2.3, "RPBE": -1.68}, "in_rev-vdW-DF2": {"copies_by_their_bonds": {"C to 1 Al": 9, "C to 2 Al": 1}, "bonds_to_the_slab_Å": {"C–Al": "1.99 to 2.54"}, "to_the_nearest_other_copy_Å": "3.01 to 3.06", "mean_bader_charge_e": -0.71, "work_function_eV": 4.55, "largest_move_of_a_slab_atom_Å": 0.27, "the_last_copy_is_bonded": "C to 1 Al", "the_last_copy's_wavenumbers_cm-1": "281 310 449 492 606 668 1149 1426 1447 3006 3083 3106", "structure_Å": "C -2.99 3.64 2.03; C 1.49 4.05 2.02; C -0.29 1.59 2.04; C 6.67 8.01 2.04; C 4.88 5.55 2.02; C 2.35 7.17 2.02; C -0.52 9.04 1.67; C 6.89 0.57 1.69; C 4.03 2.43 2.02; C -1.01 5.97 2.03"}}, {"copies": 11, "per_nm²": 11.0, "each_further_copy_eV": {"rev-vdW-DF2": 0.08, "r²SCAN+rVV10": 0.21, "optB88-vdW": 0.13, "RPBE": 1.06, "range": "0.98 eV, 265% of their mean size (0.13 eV without RPBE)", "signs": "agree"}, "mean_of_all_copies_eV": {"rev-vdW-DF2": -2.08, "r²SCAN+rVV10": -2.01, "optB88-vdW": -2.08, "RPBE": -1.43}, "in_rev-vdW-DF2": {"copies_by_their_bonds": {"C to 1 Al": 10, "C to 2 Al": 1}, "bonds_to_the_slab_Å": {"C–Al": "1.97 to 2.29"}, "to_the_nearest_other_copy_Å": "2.80 to 3.20", "mean_bader_charge_e": -0.7, "work_function_eV": 4.69, "largest_move_of_a_slab_atom_Å": 0.28, "the_last_copy_is_bonded": "C to 1 Al", "the_last_copy's_wavenumbers_cm-1": "305 405 419 513 601 630 1169 1433 1448 3012 3091 3229", "structure_Å": "C -1.21 5.62 2.00; C 6.77 4.14 1.70; C 4.21 5.84 1.50; C 0.40 8.38 2.06; C -0.73 2.21 2.04; C 6.33 1.35 2.00; C 3.66 2.66 2.05; C 1.48 4.84 2.00; C 6.93 7.59 2.05; C 1.70 0.60 1.95; C 4.08 8.75 1.99"}}, {"copies": 12, "per_nm²": 12.1, "each_further_copy_eV": {"rev-vdW-DF2": 0.78, "r²SCAN+rVV10": 0.94, "optB88-vdW": 0.79, "RPBE": 1.77, "range": "0.99 eV, 93% of their mean size (0.16 eV without RPBE)", "signs": "agree"}, "mean_of_all_copies_eV": {"rev-vdW-DF2": -1.84, "r²SCAN+rVV10": -1.77, "optB88-vdW": -1.84, "RPBE": -1.17}, "in_rev-vdW-DF2": {"copies_by_their_bonds": {"C to 1 Al": 12}, "bonds_to_the_slab_Å": {"C–Al": "1.97 to 2.00"}, "to_the_nearest_other_copy_Å": "2.86 to 2.88", "mean_bader_charge_e": -0.67, "work_function_eV": 5.02, "largest_move_of_a_slab_atom_Å": 0.11, "the_last_copy's_wavenumbers_cm-1": "331 379 478 480 638 654 1170 1424 1443 3107 3174 3209", "structure_Å": "C 3.06 6.57 1.89; C 7.86 3.37 1.89; C 5.76 1.43 1.92; C -1.48 6.13 2.00; C 6.56 7.82 1.92; C 3.31 2.93 2.00; C 4.11 9.32 2.00; C 0.97 4.62 1.92; C -0.10 1.84 2.01; C 0.70 8.24 2.01; C -1.73 9.76 1.89; C 5.49 5.04 2.01"}}], "denser_layers": "With 13 copies DFT's relaxations left no such layer: one of the slab's atoms left its site (1 start). Beyond 11 in the cell further copies are unbound against CH3(g) in every method, so those rows are forced packings. A real layer may saturate well before that.", "whether_the_methods_agree_on_further_copies": {"margin_eV": 0.05, "on_each_member's_sign": {"agree": 7, "disagree": 1}, "on_each_pair's_order": {"agree": 28, "disagree": 0}}, "run_times": ["a search for a fragment's layers with the learned potential PET-MAD (140 atoms): 6,107 s on 16 vCPUs (Intel Xeon).", "anneals by molecular dynamics, and relaxations with a learned potential, and not DFT, 10 runs (88 to 140 atoms): 102 to 161 s each on one shared H100.", "relaxations with a learned potential, and not DFT, 10 runs (88 to 140 atoms): 1 to 4 s each on one shared H100.", "rev-vdW-DF2 relaxation of a slab in our DFT code, 35 runs (84 to 140 atoms): 47 to 1,361 s each on 16 vCPUs (AMD EPYC, Intel Xeon).", "rev-vdW-DF2 single point on a slab in our DFT code, with a search for lower electronic states, 10 runs (84 to 132 atoms): 25 to 886 s each on 16 vCPUs (AMD EPYC, Intel Xeon).", "r²SCAN+rVV10 single point on a slab in our DFT code, with a search for lower electronic states, 9 runs (84 to 132 atoms): 115 to 427 s each on 16 vCPUs (AMD EPYC, Intel Xeon).", "optB88-vdW single point on a slab in our DFT code, with a search for lower electronic states, 9 runs (84 to 132 atoms): 37 to 124 s each on 16 vCPUs (AMD EPYC, Intel Xeon).", "RPBE single point on a slab in our DFT code, with a search for lower electronic states, 9 runs (84 to 132 atoms): 28 to 111 s each on 16 vCPUs (AMD EPYC, Intel Xeon).", "rev-vdW-DF2 force constants of an adsorbate by finite differences in our DFT code, 8 runs (88 to 132 atoms): 336 to 644 s each on 16 vCPUs (AMD EPYC, Intel Xeon)."]}